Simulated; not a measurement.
{"formula": "Ni2Ir", "space_group": "C2/m", "property": "magnetocrystalline anisotropy and orbital moments", "method": {"name": "r²SCAN with spin–orbit coupling, in the projected form, by second variation, summed by tetrahedra, without the spins' canting", "program": "dft", "known_error": "On 20 ferromagnetic metals in our tests, given their measured structures and orders, it had the measured easy direction for 16 and the anisotropy constant within a factor of two for 10, but another order can reverse its sign. r²SCAN has no unique form for spins that can tilt. On 60 random magnets with small cells, in the DFT code but with smearing, older PAW data and coarser k-meshes, the spin–orbit part in its multicollinear form, which we trust less, differed from the projected form's by a median of 21%, and had the other sign for 6."}, "notes": ["The anisotropy field is 2K/M, the magnetic hardness is √(K/μ₀M²), and the bound on the energy product is for a coercivity as large as that field.", "With so heavy an element, second variation can be a third off a self-consistent result.", "The anisotropy is for 0 K, and includes the dipolar energy. We haven't tested the orbital moments against measurements.", "An element's sites are numbered as they come in the structure.", "The remaining notes are on the crystal's structure and ground state.", "r²SCAN can give a metal moments that are too large, or that the real one lacks, and can choose the wrong order."], "values": {"anisotropy_constant_MJ_per_m3": 5.41, "anisotropy_energy_meV_per_magnetic_atom": 0.4, "easy_axis": "[0.45 0 1]", "hard_axis": "b", "direction_is_clear_of_the_k_point_error": true, "anisotropy_field_T": 20, "magnetic_hardness_parameter": 3.76, "bound_on_the_energy_product_kJ_per_m3": 95, "spin_magnetisation_T": 0.69, "orbital_moments_μB": {"spins along [0.45 0 1]": {"Ni1": 0.039, "Ni2": 0.051, "Ir": 0.075}, "spins along [−0.26 0 1]": {"Ni1": 0.035, "Ni2": 0.055, "Ir": 0.097}}}, "structure": {"cell": {"a": 12.572, "b": 2.617, "c": 4.401, "beta": 96.4}, "sites": [["Ni", "4i", 0.0852, 0, 0.3618], ["Ni", "4i", 0.251, 0, 0.7466], ["Ir", "4i", 0.4128, 0, 0.144]], "relaxed_in": "r²SCAN", "starting_structure": "a calculated one from the Alexandria database"}, "ground_state": {"method": "r²SCAN", "program": "dft", "energy_above_hull_meV_per_atom": 59, "magnetic_order": "ferromagnetic"}, "notes_on_the_results": {"notes": ["Spin–orbit coupling is added to the collinear state by second variation. In r²SCAN the spin moments within atomic spheres are Ni1 0.75, Ni2 0.87, Ir 0.62 μB. The magnetic atoms are taken to be those of Ni1, Ni2 and Ir.", "The easiest direction is [0.45 0 1]. Spins along [−0.26 0 1] cost 0.40 meV per magnetic atom more, and along b, the hardest, 1.06. The barrier between the first two is K = 5.41 MJ/m³, to within about 0.23 from the k-points and how they are summed.", "In meV per magnetic atom, the energy along [−0.26 0 1] less that along [0.45 0 1] is made of +0.370 from spin–orbit coupling in second variation with smearing, +0.035 from removing the smearing and +0.000 from the dipolar fields between the atoms (without a sample's shape). Half the change in each element's spin–orbit energy is Ni −0.265, Ir +0.606. That splits what two elements cause together equally between them, and would add up to the first part if second order were exact.", "Orbital moments are means over a site's atoms, projected on orthogonalised (Löwdin) atomic orbitals, in second variation, and positive where parallel to the atom's spin.", "The dipolar part is summed over the spin density of the run without spin–orbit coupling. It leaves out each atom's field on itself, taking an atom to be all the points that lie nearest to it.", "In its projected form, r²SCAN sees the spin density only along the direction that is being tested, so a tilt of the spins away from that direction has no exchange field. Symmetry lets the spins cant when they lie along some of these directions. The projected form leaves out the energy of that canting, which can exceed the whole anisotropy, and reverse its sign.", "The finest k-mesh has 15,876 points. The directions' energies are summed on it by tetrahedra, which have no smearing but converge more slowly with the k-mesh. The density, the spin and orbital moments and the elements' shares have a Gaussian smearing of 0.1 eV. The PAW data and the cutoff, of 627 eV, are the defaults of the DFT code.", "The remaining notes are on the crystal's structure and ground state.", "Another structure of this formula, one from Alexandria in space group Cmcm, lies 12 meV per atom below the crystal."]}, "run_times": {"this_property": ["r²SCAN single point (6 atoms, 588 k-points, spin-polarised): 61 s on 4 vCPUs (Intel Xeon).", "NumPy and SciPy, dipolar sum over the spin density: 5 s on 4 vCPUs (Intel Xeon).", "r²SCAN single point with force-theorem magnetic anisotropy, continued from the converged state, 2 runs (6 atoms, 588 k-points, spin-polarised): 10 min (4,704-point k-mesh for the non-self-consistent bands) and 33 min (15,876-point k-mesh for the non-self-consistent bands) on 4 vCPUs (Intel Xeon).", "Together these used 3.0 vCPU-hours."]}}